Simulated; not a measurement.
{"formula": "La3Pt4Ga4", "space_group": "Immm", "property": "surface energy and work function", "of": {"face": "(0 1 1)", "termination": "LaGa, with Pt at 0.52 Å beneath it as cut"}, "method": {"name": "r²SCAN on a slab", "program": "dft", "known_error": "In our r²SCAN tests, work functions were 0.2 eV too low on average and up to 0.7 (37 faces of 16 crystals), and five elements' mean surface energies within 21% of measurement; compounds' are untested."}, "notes": ["The surface stress is rough: in our test on one face of a metal, it went from 0.8 to 1.9 N/m with the mesh and the thickness.", "The cut breaks 11.7 La–Ga (3.18 Å), 11.7 La–Pt (3.18 Å), 5.8 Ga–Ga (3.14 Å), 5.8 Pt–Ga (2.75 Å), 2.9 La–La (3.61 Å) and 2.9 Pt–Pt (3.07 Å) bonds per nm², for the two new faces together.", "The slab is bare and stoichiometric. A learned potential (PET-OMat) chose its cut and starting positions, from which r²SCAN relaxed it. A reconstruction may have been missed, and no other thickness was tried.", "The values leave out spin–orbit coupling."], "values": {"surface_energy_J_per_m2": 1.03, "work_function_eV": 2.91, "tensile_surface_stress_averaged_over_directions_N_per_m": 1.5, "outer_atoms_move_out_from_slab_middle_A": {"Ga": -0.17, "La": -0.11}}, "structure": {"cell": {"a": 4.233, "b": 7.364, "c": 14.448}, "sites": [["La", "2a", 0, 0, 0], ["La", "4j", 0.5, 0, 0.3752], ["Pt", "4h", 0, 0.2082, 0.5], ["Pt", "4i", 0, 0, 0.2157], ["Ga", "8l", 0, 0.3065, 0.3251]], "relaxed_in": "r²SCAN", "starting_structure": "a guess, made by putting other elements into another crystal's structure, and relaxing or resizing it with learned potentials", "slab": {"atoms": 22, "thickness_A": 13.1, "surface_cell": {"a": 4.23, "b": 8.38, "gamma": 75.4}}}, "ground_state": {"method": "r²SCAN", "program": "dft", "energy_above_hull_meV_per_atom": 0, "magnetic_order": "none"}, "run_times": {"this_property": ["The learned potential PET-OMat, first guess at the structure, which DFT may not use (11 atoms): 9 s on 4 vCPUs (Intel Xeon).", "The learned potential PET-OMat, screening and relaxations of candidate slabs, 3 runs (at most 112 atoms): from 36 s (1 face) to 4.0 min (13 faces) on 16 vCPUs (Intel Xeon), summing to 5.2 min.", "r²SCAN relaxation in a fixed cell, 4 runs (cell with vacuum): from 33 s (22 atoms, 45 k-points, 5 steps) to 1.8 min (55 atoms, 15 k-points, 7 steps) on 16 vCPUs (Intel Xeon), summing to 4.3 min.", "r²SCAN single point, 8 runs: from 41 s (22 atoms, 468 k-points) to 3.4 min (22 atoms, 104 k-points, cell with vacuum) on 16 vCPUs, summing to 11 min.", "Together these used 5.5 vCPU-hours.", "These runs were for 4 cuts of its faces together."]}}